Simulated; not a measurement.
{"formula": "Cs2Cd2Po2S", "space_group": "C2/m", "property": "effective masses", "method": {"name": "r²SCAN+rVV10 without spin–orbit coupling or phonons, as the bare bands' conductivity masses, averaged over each edge's carriers at 300 K", "program": "The DFT code and BoltzTraP2 26.3.1", "known_error": "Without spin–orbit coupling, masses in compounds of Tl, Pb, Bi, Po or At can be far off, and in our tests on two lead chalcogenides were about four times the measured ones or more."}, "notes": ["A carrier's mass is the harmonic mean over directions.", "The distance to the next band is the least at one k-point, among the states within 0.1 eV of the edge.", "Spin–orbit coupling on its heavy atoms can change the masses markedly.", "The remaining notes are on the crystal's structure and ground state.", "Nearly all the compounds of Po from which the hull is built are copies of like elements' compounds, so a missing competing phase is likelier than usual.", "Without spin–orbit coupling, the gap in r²SCAN+rVV10 of a compound of Pb, Bi or Po can be far wider than the real one, as it is in PbTe and Bi₂Te₃.", "With spin–orbit coupling a gap in r²SCAN+rVV10 is usually too narrow, so it needn't be nearer the real one than the gap without."], "values": {"electron_mass_mₑ": 0.19, "electron_masses_by_direction_mₑ": {"along b": 0.16, "at 6° from the normal to the bc plane": 0.18, "at 6° from c": 0.25}, "electron_density_of_states_mass_mₑ": 0.19, "effective_density_of_conduction_states_at_300_K_per_cm3": 2e+18, "conduction_bottom_at": "Γ", "distance_to_the_next_conduction_band_eV": 0.86, "hole_mass_mₑ": 0.68, "hole_masses_by_direction_mₑ": {"along b": 0.27, "at 7° from the normal to the ab plane": 2.2, "at 7° from a": 3.5}, "hole_density_of_states_mass_mₑ": 1.2, "effective_density_of_valence_states_at_300_K_per_cm3": 3.3e+19, "valence_top_at": "Γ", "distance_to_the_next_valence_band_eV": 0.08}, "structure": {"cell": {"a": 14.79, "b": 4.736, "c": 8.998, "beta": 121.5}, "sites": [["Cs", "4i", 0.447, 0, 0.6915], ["Cd", "4i", 0.1866, 0, 0.0703], ["Po", "4i", 0.1878, 0, 0.7358], ["S", "2a", 0, 0, 0]], "relaxed_in": "r²SCAN+rVV10", "starting_structure": "a guess, made by putting other elements into another crystal's structure, with its cell estimated from like compounds, by learned potentials and a fit to DFT's volumes"}, "ground_state": {"method": "r²SCAN+rVV10", "program": "dft", "energy_above_hull_meV_per_atom": 4, "magnetic_order": "none"}, "run_times": {"this_property": ["r²SCAN+rVV10 single point with band energies (7 atoms, 45 k-points, bands at 58 k-points): 41 s on 4 vCPUs (Intel Xeon).", "r²SCAN+rVV10 single point with band energies, 5 runs (7 atoms, 45 k-points): from 9 s (bands at 219 k-points) to 35 s (bands at 320 k-points) on 16 vCPUs, summing to 1.9 min.", "BoltzTraP2, band interpolation and Boltzmann transport (7 atoms, 4 bands, 709 irreducible k-points): 25 s on 4 vCPUs (Intel Xeon).", "Together these used 35 vCPU-minutes."]}}